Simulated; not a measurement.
{"title": "On α-cristobalite SiO₂(101) with 4.9 F per nm², CH₃OH hands one OCH₃ to one Si atom, and leaves with one of the surface's halogen atoms", "sort": "barrier of a ligand exchange", "process": "A model of a step in thermal atomic layer etching. Materials and reagents are varied systematically, so this pair needn't be a known or workable etch.", "equation": "F* + CH₃OH → OCH₃* + HF", "notation": "A star marks what is bound to the surface. Each gas is the one written molecule, though some would condense or form dimers, as those of Al and Ga do strongly.", "surface": "α-cristobalite SiO₂(101) with 4.9 F per nm². The reacting atom is one of the top Si atoms, chosen for its bonds to F. It starts with 3 O and 1 F as neighbours, of which 1 F is terminal. Only paths that hand the ligand to that atom were searched.", "series": [{"series": "On fluorides and fluorinated surfaces, CH₃OH hands one OCH₃ to a metal atom, and leaves with one of the surface's halogen atoms", "what_changes": "the surface", "here": "α-cristobalite SiO₂(101) with 4.9 F per nm²"}, {"series": "On α-cristobalite SiO₂(101) with 4.9 F per nm², a reagent hands one OCH₃ to one Si atom, and leaves with one of the surface's halogen atoms", "what_changes": "the reagent", "here": "CH₃OH"}, {"series": "On α-cristobalite SiO₂(101) with 4.9 F per nm², HL hands one L to one Si atom, and leaves with one of the surface's halogen atoms", "what_changes": "the ligand L", "here": "OCH₃"}], "method": {"slab": "The slab was cut from the bulk crystal, with two sheets of tetrahedra. Its lowest layers are held at the bulk's places, and their cut bonds are capped with H. Its top was annealed with the learned potential PET-MAD-S 1.6, and r²SCAN+rVV10 then chose among several forms. For this record DFT relaxed all but the 40 held atoms of the slab's 104 (Si₃₂H₈O₅₆F₈), in a periodic cell of 12.86 by 12.86 Å at 99° (1.63 nm²) that is 22.5 Å high.", "dft": "Plane-wave PAW DFT, with a cutoff of 570 eV (around which the plane waves fade out), the Γ point alone, Gaussian smearing of 0.02 eV and a dipole correction. Each gas is one molecule in a box, at the same cutoff. Structures were converged on r²SCAN+rVV10's own forces, to 0.03 eV/Å unless a doubt says otherwise, by our optimiser, in which a learned potential only chooses the next point. Each energy is then a single point with a search for lower electronic states, magnetic ones included. The values in HSE06-D3(BJ), rev-vdW-DF2, RPBE and ωB97M-V are such single points on r²SCAN+rVV10's structures, and not those methods' own minima or saddles. RPBE has no dispersion term, so can put a state that dispersion binds, as it does a large adsorbed molecule, far too high.", "search": "Paths were searched with the potential PET-MAD (PET-MAD-S 1.6, learned from r²SCAN without spin), with D3(BJ) added. From 1 choice of reacting atoms it relaxed 224 poses with the bonds half made, tried to climb from 32 of them to saddles, and drove the bonds from 20 other starts, and found 52 paths, repeats included. 3 of the lowest paths were then tried in DFT. The record gives one that runs downhill from the gas if there is one, and otherwise the lowest, preferring those without side reactions. Each saddle has a negative curvature in DFT, and was followed down on both sides. A lower path, or another reaction altogether, may exist. Any barrier between the gas and the path's start wasn't searched for in DFT. Where a path's products lie above its saddle, it was ranked mostly by their energy in the potential. The potential also searched for deeper bound states, from about 30 starts in which the ligand had already passed. By the potential, none was deep enough for its rise to the products to exceed the path's largest.", "clusters": "A value “on a cluster” is the slab's in ωB97M-V, plus the named method's less ωB97M-V's on CH7FO4Si, which is cut from each structure around the reacting atoms, with H on its 3 cut bonds. A gas is its own cluster. Those runs are the DFT code's, all-electron and scalar-relativistic, with the functionals in x2c-TZVPPall with added diffuse functions, and with no counterpoise correction. CCSD(T) is on restricted Hartree–Fock orbitals, with a frozen core and frozen natural orbitals, in x2c-TZVPPall, and MP2 adds the step to x2c-QZVPPall with diffuse functions, without extrapolating. Whatever the cluster leaves out, such as most of a molecule's binding by dispersion, stays the hybrid's. As a test of the cut, the change from r²SCAN+rVV10 to ωB97M-V in the barrier differs by 0.01 eV between cluster and slab, or 1% of that value.", "zero_point_terms": "They are harmonic, from the vibrations of 11 atoms at and around the reacting bonds, with all the others held.", "warnings": "The optimiser's points go through the program's interface for dynamics, which can warn of a trajectory's energy whenever the search jumps to an unrelated structure. A real change of electronic state at a given structure shows against its single point, and is then listed as a doubt."}, "known_errors": ["This sort missed our check against the temperatures at which chlorosilanes begin to exchange Cl for F on fluoride powders, which tests only an order. Over 14 cases, the path's highest point over the free reagent in r²SCAN+rVV10 put 16 of 22 like pairs (73%) in the measured order, where the mark was 75% and chance gives 50%. No other reagent or sort of surface was tested. Si(CH₃)₄, which doesn't react, lay above SiCl₄ on 5 of the 5 fluorides that have both values, where the mark was 5 of 6. No single step's measured barrier was found.", "A search with twice the effort and another seed led DFT to a highest saddle or a product over 0.1 eV lower in 8 of 28 repeated cases (by up to 1.19 eV), and to another sort of outcome in 3. On bare oxides alone, it found a lower one in 4 of 7. A finer k-mesh changed 14 cases' energies by 0.003 eV on average (0.4% of their mean size), and by at most 0.01.", "Molecules and crystals passed our check of the changes between like cases, against measured or tabulated enthalpies, which include the vibrations that these energies lack. r²SCAN+rVV10's mean errors, with their shares of the enthalpies' mean size, were 0.17 eV (5%) for 19 sublimations of halides, 0.10 eV (9%) for 13 gaseous dimers and adducts, 0.31 eV (33%) for 9 gas reactions that each exchange two to four F for Cl (half of it from InF₃ alone) and 0.33 eV (35%) for 4 reactions that form gaseous acetylacetonates. In the first two groups its values mostly lie above the enthalpies. On r²SCAN+rVV10's structures the four shares were 4, 8, 50 and 52% in HSE06-D3(BJ); 11, 10, 39 and 46% in rev-vdW-DF2; 43, 42, 41 and 53% in RPBE; 4, 5, 35 and 24% in ωB97M-V.", "Energies are electronic ones, extrapolated to no smearing, with no zero-point, thermal or entropy terms and no spin–orbit coupling. They hold for this slab and coverage, and the slab's size wasn't varied for this case."], "reacting_bonds": {"site_and_mechanism": "H goes to a terminal F of the same Si atom", "bonds_to_form": ["O106–Si82", "H105–F102"], "bonds_to_break": ["H105–O106"], "bonds_free_to_break_or_stay": ["F102–Si82"]}, "outcome": "One saddle was found on the path.", "values": [{"quantity": "barrier", "definition": "The energy of the saddle less that of the path's start.", "eV": {"r²SCAN+rVV10": 1.16, "CCSD(T) on a cluster": 1.35, "HSE06-D3(BJ)": 1.21, "rev-vdW-DF2": 1.11, "RPBE": 1.34, "ωB97M-V": 1.24}, "agreement": "The slab's 4 methods with dispersion span 0.13 eV, or 11% of r²SCAN+rVV10's value.", "zero_point_term_to_add_eV": {"r²SCAN+rVV10": -0.07}}, {"quantity": "saddle's energy from the gas", "definition": "The energy of the saddle less that of the reactants apart. It's negative where the saddle lies below the gas's level.", "eV": {"r²SCAN+rVV10": 0.73, "CCSD(T) on a cluster": 0.92, "HSE06-D3(BJ)": 0.85, "rev-vdW-DF2": 0.77, "RPBE": 1.44, "ωB97M-V": 0.81}, "agreement": "The slab's 4 methods with dispersion agree on the sign, and span 0.12 eV, or 16% of r²SCAN+rVV10's value. RPBE, without dispersion, has the same sign as r²SCAN+rVV10.", "zero_point_term_to_add_eV": {"r²SCAN+rVV10": -0.03}}, {"quantity": "reverse barrier", "definition": "The energy of the saddle less that of the path's end.", "eV": {"r²SCAN+rVV10": 0.79, "CCSD(T) on a cluster": 0.97, "HSE06-D3(BJ)": 0.9, "rev-vdW-DF2": 0.81, "RPBE": 1.04, "ωB97M-V": 0.87}, "agreement": "The slab's 4 methods with dispersion span 0.11 eV, or 14% of r²SCAN+rVV10's value.", "zero_point_term_to_add_eV": {"r²SCAN+rVV10": -0.05}}, {"quantity": "largest rise", "definition": "Each method's own largest rise from one state to a later one, between the reactants and the products, among the states that it calculated. In r²SCAN+rVV10 it's from the path's start to the saddle.", "eV": {"r²SCAN+rVV10": 1.16, "CCSD(T) on a cluster": 1.35, "HSE06-D3(BJ)": 1.21, "rev-vdW-DF2": 1.11, "RPBE": 1.44, "ωB97M-V": 1.24}, "agreement": "The slab's 4 methods with dispersion span 0.13 eV, or 11% of r²SCAN+rVV10's value.", "zero_point_term_to_add_eV": {"r²SCAN+rVV10": -0.07}}, {"quantity": "adsorption energy", "definition": "The energy of the path's start less that of the reactants apart. It's negative where the gas binds, before it reacts. Only places near the reacting sites were searched.", "eV": {"r²SCAN+rVV10": -0.44, "CCSD(T) on a cluster": -0.43, "HSE06-D3(BJ)": -0.36, "rev-vdW-DF2": -0.34, "RPBE": 0.11, "ωB97M-V": -0.43}, "agreement": "The slab's 4 methods with dispersion agree on the sign, and span 0.10 eV, or 23% of r²SCAN+rVV10's value. RPBE, without dispersion, has the opposite sign to r²SCAN+rVV10.", "zero_point_term_to_add_eV": {"r²SCAN+rVV10": 0.05}}, {"quantity": "reaction energy", "definition": "The energy of the products apart less that of the reactants apart. It's negative where the step releases energy. The surface after was relaxed from this path's end, and may not be in its lowest form.", "eV": {"r²SCAN+rVV10": 0.28, "CCSD(T) on a cluster": 0.23, "HSE06-D3(BJ)": 0.22, "rev-vdW-DF2": 0.23, "RPBE": 0.43, "ωB97M-V": 0.22}, "agreement": "The slab's 4 methods with dispersion agree on the sign, and span 0.06 eV, or 21% of r²SCAN+rVV10's value. RPBE, without dispersion, has the same sign as r²SCAN+rVV10.", "zero_point_term_to_add_eV": {"r²SCAN+rVV10": -0.05}}, {"quantity": "reaction energy before anything leaves", "definition": "The energy of the path's end less that of the reactants apart.", "eV": {"r²SCAN+rVV10": -0.06, "CCSD(T) on a cluster": -0.05, "HSE06-D3(BJ)": -0.05, "rev-vdW-DF2": -0.04, "RPBE": 0.4, "ωB97M-V": -0.06}, "agreement": "The slab's 4 methods with dispersion agree on the sign, and span 0.02 eV. RPBE, without dispersion, has the opposite sign to r²SCAN+rVV10.", "zero_point_term_to_add_eV": {"r²SCAN+rVV10": 0.03}}, {"quantity": "desorption energy of what leaves", "definition": "The energy of the products apart less that of the path's end. It includes the surface's relaxation afterwards, and no barrier to it was searched for.", "eV": {"r²SCAN+rVV10": 0.34, "CCSD(T) on a cluster": 0.28, "HSE06-D3(BJ)": 0.26, "rev-vdW-DF2": 0.27, "RPBE": 0.02, "ωB97M-V": 0.28}, "agreement": "The slab's 4 methods with dispersion agree on the sign, and span 0.08 eV, or 24% of r²SCAN+rVV10's value.", "zero_point_term_to_add_eV": {"r²SCAN+rVV10": -0.08}}], "rate_constants": {"about": "log₁₀ of rates in s⁻¹ over one saddle at one site, by harmonic transition-state theory. Each takes its method's energies, and r²SCAN+rVV10's quantum vibrations of the atoms that the zero-point terms cover, with those under 50 cm⁻¹ raised to that. The spread is that of the methods with dispersion. It isn't the whole error, since tunnelling, other paths, anharmonic motion and the other atoms' entropy are left out. None is given where a barrier is too low for the theory, or from a molecule that the method binds by under 3kT. They haven't been checked against measurements, and aren't rates of growth or etching.", "tables": [{"of": "From the gas over the saddle. It's for a free site and an ideal gas at 1 Torr, and holds while adsorbed molecules mostly desorb again. None is given where they would mostly fill the site.", "rates": [{"celsius": 150, "log10_per_second": {"r²SCAN+rVV10": -7.3, "CCSD(T) on a cluster": -9.7, "HSE06-D3(BJ)": -8.8, "rev-vdW-DF2": -7.9, "RPBE": -15.9, "ωB97M-V": -8.3}, "spread_in_decades": 2.4}, {"celsius": 250, "log10_per_second": {"r²SCAN+rVV10": -5.7, "CCSD(T) on a cluster": -7.6, "HSE06-D3(BJ)": -6.9, "rev-vdW-DF2": -6.1, "RPBE": -12.6, "ωB97M-V": -6.5}, "spread_in_decades": 1.9}, {"celsius": 350, "log10_per_second": {"r²SCAN+rVV10": -4.6, "CCSD(T) on a cluster": -6.2, "HSE06-D3(BJ)": -5.6, "rev-vdW-DF2": -4.9, "RPBE": -10.4, "ωB97M-V": -5.2}, "spread_in_decades": 1.6}]}, {"of": "From the path's start over the saddle. The molecule can desorb instead, so this doesn't rank gases by how readily they react.", "rates": [{"celsius": 150, "log10_per_second": {"r²SCAN+rVV10": -1.3, "CCSD(T) on a cluster": -3.6, "HSE06-D3(BJ)": -1.9, "rev-vdW-DF2": -0.7, "RPBE": null, "ωB97M-V": -2.2}, "spread_in_decades": 2.9}, {"celsius": 250, "log10_per_second": {"r²SCAN+rVV10": 1.1, "CCSD(T) on a cluster": -0.7, "HSE06-D3(BJ)": 0.7, "rev-vdW-DF2": 1.6, "RPBE": null, "ωB97M-V": 0.4}, "spread_in_decades": 2.3}, {"celsius": 350, "log10_per_second": {"r²SCAN+rVV10": 2.8, "CCSD(T) on a cluster": 1.3, "HSE06-D3(BJ)": 2.4, "rev-vdW-DF2": 3.2, "RPBE": null, "ωB97M-V": 2.2}, "spread_in_decades": 1.9}]}, {"of": "Backwards from the path's end over the saddle. The molecule can desorb instead, so this doesn't rank gases by how readily they react.", "rates": [{"celsius": 150, "log10_per_second": {"r²SCAN+rVV10": 3.1, "CCSD(T) on a cluster": 0.9, "HSE06-D3(BJ)": 1.8, "rev-vdW-DF2": 2.8, "RPBE": null, "ωB97M-V": 2.2}, "spread_in_decades": 2.2}, {"celsius": 250, "log10_per_second": {"r²SCAN+rVV10": 4.7, "CCSD(T) on a cluster": 3.0, "HSE06-D3(BJ)": 3.7, "rev-vdW-DF2": 4.5, "RPBE": null, "ωB97M-V": 4.0}, "spread_in_decades": 1.7}, {"celsius": 350, "log10_per_second": {"r²SCAN+rVV10": 5.8, "CCSD(T) on a cluster": 4.4, "HSE06-D3(BJ)": 5.0, "rev-vdW-DF2": 5.7, "RPBE": null, "ωB97M-V": 5.2}, "spread_in_decades": 1.4}]}]}, "states": {"about": "All of these are r²SCAN+rVV10's, unless a key names another method. An atom's number is its place in the cell, and a bonded neighbour is any atom within about 1.3 times the sum of the covalent radii, which at a saddle can be a mere contact. Energies count from the surface before the step, with any arriving gas far away. An imaginary wavenumber is from DFT's curvature along a direction that the optimiser's model gave, so its size is a lower limit. Stiff vibrations are the harmonic ones above 1300 cm⁻¹, of the atoms around the reacting bonds alone. A slab's gap and edges are those of the whole thin slab at its k-points, surface states and underside included, so they aren't the material's own. Where a molecule has no bound empty level, its LUMO is a state of its box. The dipole is the whole cell's, and is positive where its positive end is on top.", "in_order": [{"state": "the surface before the step", "is": "a minimum", "lengths_Å": {"F102–Si82": 1.57}, "bonded_neighbours_Å": {"Si82": "F102 1.57, O86 1.61, O80 1.61, O58 1.62", "F102": "Si82 1.57"}, "bader_charges_e": {"Si82": 3.37, "F102": -0.86}, "gap_eV": {"r²SCAN+rVV10": 7.07, "HSE06-D3(BJ)": 8.23}, "band_edges_from_the_vacuum_eV": {"r²SCAN+rVV10": {"highest_filled": -9.39, "lowest_empty": -2.32}, "HSE06-D3(BJ)": {"highest_filled": -10.29, "lowest_empty": -2.06}}, "dipole_e_Å": -1.07}, {"state": "the arriving gas", "is": "a molecule of CH₄O", "lengths_Å": {"H105–O106": 0.96}, "stiff_vibrations_per_cm": [1375, 1474, 1495, 1508, 2987, 3037, 3116, 3833], "bonded_neighbours_Å": {"H105": "O106 0.96", "O106": "H105 0.96, C107 1.42"}, "bader_charges_e": {"H105": 0.56, "O106": -1.11}, "homo_lumo_gap_eV": {"r²SCAN+rVV10": 6.43, "HSE06-D3(BJ)": 7.07}}, {"state": "the path's start", "is": "a minimum", "energy_eV": -0.44, "lengths_Å": {"O106–Si82": 4.03, "H105–F102": 3.06, "H105–O106": 0.96, "F102–Si82": 1.57}, "stiff_vibrations_per_cm": [1367, 1476, 1492, 1505, 3008, 3075, 3116, 3809], "bonded_neighbours_Å": {"Si82": "F102 1.57, O80 1.61, O86 1.61, O58 1.61", "F102": "Si82 1.57", "H105": "O106 0.96", "O106": "H105 0.96, C107 1.43"}, "bader_charges_e": {"Si82": 3.37, "F102": -0.86, "H105": 0.57, "O106": -1.13, "sum over the atoms from the gas": 0.01}, "gap_eV": {"r²SCAN+rVV10": 5.27, "HSE06-D3(BJ)": 6.45}, "dipole_e_Å": -0.75}, {"state": "the saddle", "is": "a saddle", "energy_eV": 0.73, "lengths_Å": {"O106–Si82": 1.73, "H105–F102": 1.22, "H105–O106": 1.13, "F102–Si82": 2.05}, "angles_deg": {"H105–O106–Si82": 89, "F102–Si82–O106": 68, "O106–H105–F102": 131, "Si82–F102–H105": 72}, "imaginary_wavenumber_per_cm": 548, "stiff_vibrations_per_cm": [1472, 1496, 1499, 2080, 3060, 3151, 3174], "bonded_neighbours_Å": {"Si82": "O58 1.62, O80 1.62, O86 1.64, O106 1.73, F102 2.05", "F102": "H105 1.22, Si82 2.05", "H105": "O106 1.13, F102 1.22", "O106": "H105 1.13, C107 1.45, Si82 1.73"}, "bader_charges_e": {"Si82": 3.36, "F102": -0.8, "H105": 0.68, "O106": -1.36}, "gap_eV": {"r²SCAN+rVV10": 6.96, "HSE06-D3(BJ)": 8.11}, "dipole_e_Å": -0.42}, {"state": "the path's end", "is": "a minimum", "energy_eV": -0.06, "lengths_Å": {"O106–Si82": 1.62, "H105–F102": 0.94, "H105–O106": 1.73, "F102–Si82": 3.87}, "stiff_vibrations_per_cm": [1483, 1493, 1503, 3044, 3126, 3144, 3665], "bonded_neighbours_Å": {"Si82": "O80 1.61, O86 1.62, O106 1.62, O58 1.62", "F102": "H105 0.94", "H105": "F102 0.94", "O106": "C107 1.45, Si82 1.62"}, "bader_charges_e": {"Si82": 3.35, "F102": -0.76, "H105": 0.73, "O106": -1.42}, "gap_eV": {"r²SCAN+rVV10": 6.43, "HSE06-D3(BJ)": 7.6}, "dipole_e_Å": -0.92}, {"state": "the surface after the step", "is": "a minimum", "lengths_Å": {"O106–Si82": 1.6}, "stiff_vibrations_per_cm": [1488, 1494, 1508, 3023, 3096, 3126], "bonded_neighbours_Å": {"Si82": "O106 1.60, O80 1.62, O86 1.62, O58 1.63", "O106": "C107 1.43, Si82 1.60"}, "bader_charges_e": {"Si82": 3.35, "O106": -1.43}, "gap_eV": {"r²SCAN+rVV10": 5.98, "HSE06-D3(BJ)": 7.13}, "band_edges_from_the_vacuum_eV": {"r²SCAN+rVV10": {"highest_filled": -7.99, "lowest_empty": -2.0}, "HSE06-D3(BJ)": {"highest_filled": -8.87, "lowest_empty": -1.74}}, "dipole_e_Å": -0.77}, {"state": "the leaving gas", "is": "a molecule of HF", "lengths_Å": {"H105–F102": 0.92}, "stiff_vibrations_per_cm": [4092], "bonded_neighbours_Å": {"F102": "H105 0.92", "H105": "F102 0.92"}, "bader_charges_e": {"F102": -0.72, "H105": 0.72}, "homo_lumo_gap_eV": {"r²SCAN+rVV10": 9.74, "HSE06-D3(BJ)": 10.74}}]}, "structures": {"about": "Positions in Å of the reacting groups and the atoms that hold them, with the vacuum along +z. The minima and saddles are r²SCAN+rVV10's. The slab is periodic in its plane, so two bonded atoms may be printed a cell apart.", "the path's start": "O58 3.71 1.46 11.79; O80 2.31 3.58 12.36; Si82 3.58 2.70 12.80; O86 4.92 3.60 12.83; F102 3.37 2.17 14.26; H105 6.39 2.54 14.55; O106 7.28 2.25 14.33; C107 8.04 2.15 15.53; H108 9.05 1.88 15.24; H109 8.07 3.11 16.06; H110 7.65 1.37 16.19", "the saddle": "O58 3.79 1.64 11.72; O80 2.25 3.71 12.40; Si82 3.46 2.74 12.86; O86 4.78 3.73 12.85; F102 2.03 1.42 13.50; H105 2.77 1.66 14.44; O106 3.63 2.38 14.54; C107 4.84 2.16 15.31; H108 5.55 2.93 15.02; H109 4.57 2.26 16.36; H110 5.23 1.17 15.09", "the path's end": "O58 3.65 1.54 11.70; O80 2.13 3.52 12.41; Si82 3.47 2.71 12.81; O86 4.76 3.68 12.83; F102 1.60 0.19 15.08; H105 2.06 0.94 14.76; O106 3.25 2.10 14.30; C107 4.32 1.70 15.18; H108 5.18 2.36 15.05; H109 3.95 1.79 16.20; H110 4.60 0.67 14.98"}, "run_times": ["search for a molecule's low forms with the learned potential OrbMol-v2, 2 runs (2 to 6 atoms): 9 to 16 s each on 8 vCPUs (AMD EPYC, Intel Xeon).", "search for the step's paths with the learned potential PET-MAD and D3(BJ) (110 atoms): 2,242 s on 16 vCPUs (AMD EPYC).", "r²SCAN+rVV10 relaxation, with the learned potential PET-MAD choosing the steps, 8 runs (104 to 110 atoms): 38 to 99 s each on 16 vCPUs (AMD EPYC, Intel Xeon).", "r²SCAN+rVV10 single point, with a search for lower electronic states, 11 runs (104 to 110 atoms): 43 to 147 s each on 16 vCPUs (AMD EPYC, Intel Xeon, Intel Xeon 6975P-C).", "r²SCAN+rVV10 relaxation of a molecule in the DFT code, with the learned potential PET-MAD choosing the steps, 3 runs (2 to 6 atoms): 15 to 37 s each on 8 vCPUs (AMD EPYC, Intel Xeon).", "r²SCAN+rVV10 single point of a molecule in the DFT code, with a search for lower electronic states, 5 runs (2 to 6 atoms): 14 to 44 s each on 8 vCPUs (AMD EPYC, AMD EPYC 9755, Intel Xeon).", "r²SCAN+rVV10 search for saddles and their ends in the DFT code, with the learned potential PET-MAD choosing the steps (110 atoms): 489 s on 16 vCPUs (AMD EPYC).", "rev-vdW-DF2 single point of a molecule in the DFT code, with a search for lower electronic states, 4 runs (2 to 6 atoms): 15 to 33 s each on 8 vCPUs (AMD EPYC, AMD EPYC 9755, Intel Xeon).", "RPBE single point of a molecule in the DFT code, with a search for lower electronic states, 4 runs (2 to 6 atoms): 9 to 20 s each on 8 vCPUs (AMD EPYC, AMD EPYC 9755, Intel Xeon).", "HSE06-D3(BJ) single point of a molecule in the DFT code, with a search for lower electronic states, 4 runs (2 to 6 atoms): 17 to 24 s each on 8 vCPUs (AMD EPYC, AMD EPYC 9755, Intel Xeon).", "ωB97M-V single point of a molecule in the DFT code, with a search for lower electronic states, 4 runs (2 to 6 atoms): 59 to 97 s each on 8 vCPUs (AMD EPYC, AMD EPYC 9755, Intel Xeon).", "rev-vdW-DF2 single point, with a search for lower electronic states, 3 runs (104 to 108 atoms): 32 to 37 s each on 16 vCPUs (AMD EPYC).", "RPBE single point, with a search for lower electronic states, 3 runs (104 to 108 atoms): 21 to 31 s each on 16 vCPUs (AMD EPYC).", "HSE06-D3(BJ) single point, with a search for lower electronic states (104 atoms): 20 s on one H200.", "ωB97M-V single point, with a search for lower electronic states, 2 runs (104 to 108 atoms): 26 to 33 s each on one H200.", "rev-vdW-DF2 single points on 4 structures in the DFT code, with a search for lower electronic states (110 atoms): 339 s on 16 vCPUs (Intel Xeon).", "RPBE single points on 4 structures in the DFT code, with a search for lower electronic states (110 atoms): 135 s on 16 vCPUs (AMD EPYC).", "HSE06-D3(BJ) single points on 4 structures in the DFT code, with a search for lower electronic states (110 atoms): 66 s on one H100.", "ωB97M-V single points on 4 structures in the DFT code, with a search for lower electronic states (110 atoms): 101 s on one H100.", "r²SCAN+rVV10 force constants by finite differences in the DFT code, 5 runs (104 to 110 atoms): 203 to 970 s each on 16 vCPUs (AMD EPYC, Intel Xeon).", "r²SCAN+rVV10 force constants by finite differences in the DFT code, 2 runs (2 to 6 atoms): 87 to 125 s each on 8 vCPUs (AMD EPYC 9755, Intel Xeon).", "search for bound states with the learned potential PET-MAD and D3(BJ) (110 atoms): 355 s on 16 vCPUs (AMD EPYC).", "HSE06-D3(BJ) single point, with a search for lower electronic states (104 atoms): 127 s on 16 vCPUs (AMD EPYC).", "ωB97M-V single point, with a search for lower electronic states (104 atoms): 360 s on 16 vCPUs (AMD EPYC).", "search for low forms with the learned potential PET-MAD and D3(BJ) (108 atoms): 839 s on 16 vCPUs (Intel Xeon).", "HSE06-D3(BJ) single point, with a search for lower electronic states (108 atoms): 17 s on one H100.", "r²SCAN+rVV10 relaxation of a molecule in the DFT code, with the learned potential OrbMol-v2 choosing the steps, 2 runs (2 to 6 atoms): 12 to 14 s each on 16 vCPUs (AMD EPYC).", "single points of a molecule or a capped cluster in HSE06-D3(BJ), ωB97M-V, r²SCAN+rVV10, in a triple-zeta basis, in the DFT code, 7 runs (2 to 14 atoms): 5 to 11 s each on 8 vCPUs (AMD EPYC).", "CCSD(T) of a molecule or a capped cluster in a triple-zeta basis, with MP2 in a quadruple-zeta one, in the DFT code, 3 runs (2 to 8 atoms): 4 to 19 s each on 8 vCPUs (AMD EPYC).", "CCSD(T) of a molecule or a capped cluster in a triple-zeta basis, with MP2 in a quadruple-zeta one, in the DFT code, 4 runs (12 to 14 atoms): 23 to 55 s each on 16 vCPUs (AMD EPYC, Intel Xeon)."]}